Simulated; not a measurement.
{"formula": "RbV2SbO8", "space_group": "C2/m", "property": "relaxed structure and formation energy", "method": {"name": "r²SCAN", "program": "dft", "known_error": "On oxides and halides in our tests, it missed measured formation enthalpies by 0.07 eV per atom and volumes by 1% on average. Its competing phases and elements may have used any of our builds. Put on one zero, their energies agreed within 0.13 meV per atom in nine of ten, but about one magnetic run in fifty ended in another state."}, "notes": ["A learned potential took the relaxation's first steps, and DFT finished it. No distortion of lower symmetry was looked for, except any that an order of spins or orbitals brings, so the crystal may be unstable against one.", "The values with spin–orbit coupling rest on a further run, with no atom moved. All the others leave it out.", "The hull is built from a list of measured and predicted phases of these elements, in the same method. Most of those were relaxed by a learned potential and then loosely by DFT, which in a few left the potential's cell as it was.", "In our tests the cohesive energies of 22 transition metals missed by 0.4 eV per atom on average, and a compound carries its elements' errors in proportion.", "A label such as O1 counts that element's sites, in the structure's order.", "The formation energy is relative to bcc Rb, bcc V, rhombohedral Sb and O₂ molecules.", "In a chromate or an alkali metal's vanadate, the gap in r²SCAN can be too wide, as four were by 15 to 23% in our tests."], "caution": "Some of these results are doubtful; see the notes after them.", "values": {"formation_energy_eV_per_atom": -2.26, "energy_above_hull_meV_per_atom": 0, "cohesive_energy_eV_per_atom": 5.21, "band_gap_eV": 3.19, "gap_is_direct": false, "least_direct_gap_eV": 3.45, "density_g_per_cm3": 3.61, "volume_Å3_per_atom": 16.75, "magnetic_order": "none", "formation_energy_with_spin_orbit_eV_per_atom": -2.257, "band_gap_with_spin_orbit_eV": 3.19, "least_direct_gap_with_spin_orbit_eV": 3.45, "dimensions_of_bonding": 3, "is_polar": false, "nearest_neighbours_Å": {"V–O": 1.61, "Sb–O": 1.97, "Rb–O": 2.98}, "neighbours": {"Rb": "10 O (4 at 2.98, 2 at 3.05 and 4 at 3.34 Å)", "V": "4 O (1 at 1.61, 1 at 1.72 and 2 at 1.76 Å) [VO₄ tetrahedron]", "Sb": "6 O at 1.97 Å [SbO₆ octahedron]", "O1": "1 V at 1.72 Å and 1 Sb at 1.97 Å (V–O–Sb 147°)", "O2": "1 V at 1.61 Å and 3 Rb (1 at 3.05 and 2 at 3.34 Å)", "O3": "1 V at 1.76 Å, 1 Sb at 1.97 Å (V–O–Sb 136°) and 1 Rb at 2.98 Å"}, "shortest_distances_of_other_pairs_Å": {"V–Sb": 3.46, "Rb–V": 3.86}, "lowest_mixture_of_other_formulas": [{"formula": "Rb3V5O14", "space_group": "P31m", "share_of_atoms": 0.55, "formation_energy_eV_per_atom": -2.55, "structure_is_from": "the Materials Project"}, {"formula": "VSbO5", "space_group": "C2/c", "share_of_atoms": 0.292, "formation_energy_eV_per_atom": -1.981, "structure_is_from": "Alexandria"}, {"formula": "RbSb5O13", "space_group": "Cmcm", "share_of_atoms": 0.158, "formation_energy_eV_per_atom": -1.56, "structure_is_by_analogy": true}], "energy_above_that_mixture_meV_per_atom": -33}, "structure": {"cell": {"a": 8.816, "b": 5.634, "c": 8.119, "beta": 94.5}, "sites": [["Rb", "2a", 0, 0, 0], ["V", "4i", 0.3728, 0, 0.6957], ["Sb", "2c", 0, 0, 0.5], ["O", "4i", 0.2224, 0, 0.5472], ["O", "4i", 0.3189, 0, 0.8805], ["O", "8j", 0.0177, 0.242, 0.3275]], "relaxed_in": "r²SCAN", "before_relaxation": {"source": "a guess, made by putting other elements into another crystal's structure, and relaxing or resizing it with learned potentials", "space_group": "C2/m", "cell": {"a": 8.973, "b": 5.59, "c": 8.196, "beta": 92.68}, "sites": [["Rb", "2a", 0, 0, 0], ["V", "4i", 0.3646, 0, 0.6963], ["Sb", "2c", 0, 0, 0.5], ["O", "4i", 0.2159, 0, 0.554], ["O", "4i", 0.313, 0, 0.8838], ["O", "8j", 0.0255, 0.2417, 0.3293]]}}, "notes_on_the_results": {"notes": ["Through its 4 O, V shares corners with 3 Sb. Through its 6 O, Sb shares corners with 6 V. That count leaves out Rb.", "Another structure of this formula, one from the Materials Project in space group Pnma, lies 2 meV per atom above the crystal, which counts as a tie, and its volume is about 10% smaller.", "The relaxed crystal is itself among the listed phases, one built by analogy with a form of KV₂SbO₈.", "No moments survive from a start with parallel spins.", "The band gap is indirect, from the zone-boundary point k = (0, 0, 0.5) to a point near k = (0, 0.57, 0). The least direct gap lies at a point near k = (0, 0.68, 0). Here k is in the reciprocal axes of the conventional cell."]}, "run_times": {"relaxation_and_ground_state": ["The learned potential PET-OMat, first guess at the structure, which DFT may not use (12 atoms): 7 s on 4 vCPUs (AMD EPYC).", "r²SCAN single point, 3 runs (12 atoms): from 11 s (30 k-points) to 29 s (196 k-points) on 4 vCPUs (Intel Xeon), summing to 61 s.", "r²SCAN relaxation (12 atoms, 48 k-points, 7 steps): 39 s on 4 vCPUs (Intel Xeon).", "r²SCAN single point with band energies (12 atoms, 48 k-points, bands at 104 k-points): 6 s on 16 vCPUs (Intel Xeon).", "r²SCAN single point with band energies, 2 runs (12 atoms, 48 k-points): 16 s (bands at 17 k-points) and 25 s (bands at 59 k-points) on 4 vCPUs (Intel Xeon).", "r²SCAN+SOC single point with band energies (12 atoms, 30 k-points, bands at 13 k-points): 9 s on 16 vCPUs (Intel Xeon).", "Together these used 14 vCPU-minutes."]}}